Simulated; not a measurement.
{"formula": "Cs2S3", "space_group": "Cmc2_1", "property": "relaxed structure and formation energy", "method": {"name": "r²SCAN+rVV10", "program": "dft", "known_error": "On compounds with a large volume per atom in our tests, it missed measured formation enthalpies by 0.06 eV per atom and volumes by 1.7% on average. Its competing phases and elements may have used one too. Put on one zero, their energies agreed within 0.13 meV per atom in nine of ten, but about one magnetic run in fifty ended in another state."}, "notes": ["A learned potential took the relaxation's first steps, and DFT finished it. No distortion of lower symmetry was looked for, except any that an order of spins or orbitals brings, so the crystal may be unstable against one.", "The hull is built from a list of measured and predicted phases of these elements, in the same method. Most of those were relaxed by a learned potential and then loosely by DFT, which in a few left the potential's cell as it was.", "A label such as Cs1 counts that element's sites, in the structure's order.", "The formation energy is relative to bcc Cs and orthorhombic S₈.", "Our list of phases has no other structure of this formula, so none was compared.", "The gap in r²SCAN+rVV10 is typically 20 to 30% too narrow, by our tests."], "structure": {"cell": {"a": 7.619, "b": 11.006, "c": 7.957}, "sites": [["Cs", "4a", 0, 0.0704, 0], ["Cs", "4a", 0, 0.3983, 0.7738], ["S", "4a", 0, 0.2938, 0.3053], ["S", "8b", 0.2204, 0.3346, 0.1599]], "relaxed_in": "r²SCAN+rVV10", "before_relaxation": {"source": "a measured one from the Crystallography Open Database", "space_group": "Cmc2_1", "cell": {"a": 7.712, "b": 10.939, "c": 8.111}, "sites": [["Cs", "4a", 0, 0.0673, 0], ["Cs", "4a", 0, 0.3965, 0.7815], ["S", "4a", 0, 0.2892, 0.3161], ["S", "8b", 0.2197, 0.3348, 0.1712]]}}, "values": {"formation_energy_eV_per_atom": -1.021, "energy_above_hull_meV_per_atom": 0, "cohesive_energy_eV_per_atom": 3.18, "band_gap_eV": 1.62, "gap_is_direct": false, "least_direct_gap_eV": 1.67, "density_g_per_cm3": 3.6, "volume_Å3_per_atom": 33.37, "magnetic_order": "none", "dimensions_of_bonding": 3, "is_polar": true, "nearest_neighbours_Å": {"S–S": 2.09, "Cs–S": 3.4}, "neighbours": {"Cs1": "10 S (7 at 3.46 to 3.60 and 3 at 4.30 to 4.38 Å) and 3 Cs (1 at 4.03 and 2 at 4.27 Å)", "Cs2": "8 S at 3.40 to 3.90 Å [3 more S at 4.36 to 4.38 Å]", "S1": "2 S at 2.09 Å (107° apart) and 9 Cs (2 at 3.40 to 3.46 and 7 at 3.90 to 4.38 Å)", "S2": "1 S at 2.09 Å and 6 Cs at 3.45 to 3.60 Å"}, "lowest_mixture_of_other_formulas": [{"formula": "Cs2S2", "space_group": "Pbam", "share_of_atoms": 0.533, "formation_energy_eV_per_atom": -1.16, "structure_is_by_analogy": true}, {"formula": "Cs2S5", "space_group": "P2_12_12_1", "share_of_atoms": 0.467, "formation_energy_eV_per_atom": -0.779, "structure_is_from": "the Materials Project"}], "energy_above_that_mixture_meV_per_atom": -38}, "measured": ["Measured at an unlisted temperature: a = 7.712 Å, b = 10.939 Å and c = 8.111 Å (Böttcher, Zeitschrift für anorganische und allgemeine Chemie 461, 13, 1980; COD 1527166). The relaxed volume is 2.5% smaller. In the measured cell, the relaxed fractional coordinates put every atom within 0.08 Å of its measured place.", "Measured: density 3.47 g/cm³.", "Measured: volume 34.21 Å³/atom (diffraction)."], "notes_on_the_results": {"notes": ["The Cs₂S₂ in the mixture lies 13 meV per atom below a measured form, which is in space group Immm (COD 1529661).", "The relaxed crystal is itself among the listed phases, one from the Materials Project, and the Materials Project or the COD lists a sample in its space group.", "No moments survive from a start with parallel spins.", "The band gap is indirect, from a point near k = (0.64, 0, 0) to the zone-boundary point k = (0, 1, 0). At their nearest, the two edges' k-points lie 0.30 Å⁻¹ apart. The least direct gap lies at the zone-boundary point k = (0, 1, 0). Here k is in the reciprocal axes of the conventional cell."]}, "run_times": {"relaxation_and_ground_state": ["r²SCAN+rVV10 single point, 2 runs (10 atoms): 21 s (32 k-points, spin-polarised) and 23 s (128 k-points) on 4 vCPUs (AMD EPYC).", "r²SCAN+rVV10 relaxation (10 atoms, 32 k-points, 6 steps): 21 s on 4 vCPUs (AMD EPYC).", "r²SCAN+rVV10 single point with band energies (10 atoms, 36 k-points, bands at 56 k-points): 10 s on 16 vCPUs (AMD EPYC).", "r²SCAN+rVV10 single point with band energies (10 atoms, 36 k-points, bands at 10 k-points): 12 s on 4 vCPUs (AMD EPYC).", "Together these used 7.8 vCPU-minutes."]}}